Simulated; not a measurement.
{"formula": "CuHPO4", "space_group": "R-3", "property": "electric field gradients and quadrupole couplings", "method": {"name": "r²SCAN+U (U = 3 eV on Cu)", "program": "dft", "known_error": "In our tests on 74 crystals, none a known magnet or with a U, 83 quadrupole couplings lay typically 10% from the measured ones, but small ones can be far off, and in four salts with nearly degenerate d orbitals Fe's Mössbauer splittings were mostly 1.6 to 3 times too large."}, "notes": ["The gradients are for atoms at rest. Vzz is the tensor's principal value of largest size. A coupling is the size of eQVzz/h, for the isotope's tabulated quadrupole moment Q (Stone, IAEA, INDC(NDS)-0833, 2021). A site's number counts its element's sites in the structure's order.", "Our tests had no ²H. Where water or a CH₃, NH₃ or NH₄ group turns, a measured coupling is an average, and can be far smaller.", "The remaining notes are on the crystal's structure and ground state.", "In our tests on ten oxides and oxychlorides of divalent Cu, the gap in r²SCAN with a U missed measured ones by 0.4 eV on average, and was from 1.0 too narrow to 0.4 too wide.", "r²SCAN+U can choose the wrong magnetic order, or give one to a crystal that really has none."], "caution": "Some of these results are doubtful; see the notes after them.", "values": {"sites": {"Cu": {"Vzz_1e21_V_per_m2": -17.1, "asymmetry": 0.05, "Vzz_axis": "at 81° to its shortest bond (to O)", "isotope": "63Cu", "quadrupole_coupling_size_MHz": 91.0, "highest_NQR_line_MHz": 45.5}, "H": {"Vzz_1e21_V_per_m2": 3.25, "asymmetry": 0.12, "isotope": "2H", "quadrupole_coupling_size_MHz": 0.224, "highest_NQR_line_MHz": 0.175}, "P": {"Vzz_1e21_V_per_m2": -1.78, "asymmetry": 0.65}, "O1": {"Vzz_1e21_V_per_m2": 9.55, "asymmetry": 0.33, "isotope": "17O", "quadrupole_coupling_size_MHz": 5.91, "highest_NQR_line_MHz": 1.74}, "O2": {"Vzz_1e21_V_per_m2": 9.19, "asymmetry": 0.99, "isotope": "17O", "quadrupole_coupling_size_MHz": 5.69, "highest_NQR_line_MHz": 1.51}, "O3": {"Vzz_1e21_V_per_m2": 12.6, "asymmetry": 0.88, "isotope": "17O", "quadrupole_coupling_size_MHz": 7.79, "highest_NQR_line_MHz": 2.1}, "O4": {"Vzz_1e21_V_per_m2": 9.33, "asymmetry": 0.76, "isotope": "17O", "quadrupole_coupling_size_MHz": 5.78, "highest_NQR_line_MHz": 1.59}}}, "structure": {"cell": {"a": 16.04, "c": 6.677}, "sites": [["Cu", "18f", 0.0111, 0.2636, 0.1779], ["H", "18f", 0.0243, 0.8584, 0.2952], ["P", "18f", 0.0661, 0.4996, 0.2494], ["O", "18f", 0.0079, 0.6061, 0.7202], ["O", "18f", 0.0246, 0.5647, 0.3097], ["O", "18f", 0.046, 0.1781, 0.7256], ["O", "18f", 0.0846, 0.2338, 0.3638]], "relaxed_in": "r²SCAN+U (U = 3 eV on Cu)", "starting_structure": "a measured one from the Crystallography Open Database"}, "ground_state": {"method": "r²SCAN+U", "program": "dft", "energy_above_hull_meV_per_atom": 0, "magnetic_order": "ferrimagnetic", "kind_of_order_is_decided_in_this_method": false}, "notes_on_the_results": {"notes": ["Among the atoms of Cu, Vzz lies along 5 different directions.", "By Löwdin's projections, Cu's d orbitals hold 9.22 electrons, and dxy + dx²−y² − (dxz + dyz)/2 − dz² is −0.71, with z along the axis of Vzz. These counts move charge from anions to cations, so they compare only between sites with like neighbours, and to about 0.03 electron. A positive imbalance makes Vzz more positive, but uneven p orbitals, which aren't counted, often outweigh it.", "The gradients are those of the magnetic state, whose order, uneven filling of the orbitals or slight distortion can give a site a gradient or an asymmetry that the structure's symmetry forbids. Where it makes a site's atoms differ, the largest is given. Vzz runs from −9.18 to +9.19 at O2. An NQR line leaves out the hyperfine field of that order, which would split it.", "Where the asymmetry is near 1, Vzz's sign and axis say little.", "The remaining notes are on the crystal's structure and ground state.", "The magnetic order is undecided, since the lowest states are too close to rank with confidence.", "The electrons with a U may settle in several states, and this is the lowest that a search found in this cell."]}, "run_times": {"this_property": ["r²SCAN+U single point with electric field gradients (42 atoms, 108 k-points, spin-polarised): 3.9 min on 16 vCPUs (AMD EPYC).", "r²SCAN+U single point (42 atoms, 108 k-points, spin-polarised): 4.7 min on 16 vCPUs (AMD EPYC).", "Together these used 2.3 vCPU-hours."]}}